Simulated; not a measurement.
{"formula": "Sr2NbN3", "space_group": "C2/c", "property": "elastic stiffness", "method": {"name": "r²SCAN, from the stresses under strains of about 1% with the atoms relaxed, at 0 K", "program": "dft", "known_error": "In our tests of r²SCAN on semiconductors and insulators without moments, the bulk modulus was typically 6% from the measured one (167 crystals), and the shear modulus 4%, mostly too high (57)."}, "notes": ["The constants are the independent ones, in Voigt's notation, with x along a and y in the plane of a and b.", "The first three moduli are a polycrystal's, as Hill's means of Reuss's and Voigt's bounds, and they give the sound speeds and the Debye temperature. The hydrostatic bulk modulus is a single crystal's, in the limit of zero pressure. The minimum conductivity is Cahill's estimate of what vibrations alone would carry in the same solid fully disordered, at high temperature, and isn't the crystal's.", "An elastically stable crystal can still have unstable vibrations.", "The remaining notes are on the crystal's structure and ground state.", "The gap in r²SCAN is typically 20 to 30% too narrow, by our tests."], "caution": "The crystal's structure or ground state is in some doubt; see the notes after the results.", "structure": {"cell": {"a": 6.022, "b": 11.237, "c": 12.567, "beta": 92.53}, "sites": [["Sr", "8f", 0.2301, 0.1157, 0.4227], ["Sr", "8f", 0.2414, 0.2017, 0.8578], ["Nb", "8f", 0.2333, 0.4987, 0.3368], ["N", "4e", 0, 0.5874, 0.25], ["N", "4e", 0, 0.998, 0.25], ["N", "8f", 0.1669, 0.338, 0.3749], ["N", "8f", 0.2097, 0.0929, 0.0406]], "relaxed_in": "r²SCAN", "starting_structure": "a calculated one from the Materials Project"}, "values": {"bulk_modulus_GPa": 78.1, "shear_modulus_GPa": 40.7, "young_modulus_GPa": 104, "poisson_ratio": 0.28, "elastically_stable": true, "elastic_constants_GPa": {"C11": 128, "C12": 44.5, "C13": 42.9, "C22": 159, "C23": 52.2, "C33": 146, "C44": 40.6, "C55": 40.9, "C66": 30.4, "C15": -10.9, "C25": -13.9, "C35": 2.5, "C46": -5.5}, "density_g_per_cm3": 4.85, "hydrostatic_bulk_modulus_GPa": 76.9, "bulk_modulus_bounds_GPa": [76.9, 79.2], "shear_modulus_bounds_GPa": [39.5, 42.0], "universal_anisotropy_index": 0.35, "bulk_over_shear_modulus": 1.92, "young_moduli_along_x_y_z_GPa": [108, 130, 121], "linear_compressibilities_along_x_y_z_per_TPa": [5.42, 3.71, 3.87], "longitudinal_sound_speed_km_per_s": 5.22, "transverse_sound_speed_km_per_s": 2.9, "mean_sound_speed_km_per_s": 3.23, "debye_temperature_K": 369, "minimum_lattice_thermal_conductivity_W_per_m_K": 0.9}, "ground_state": {"method": "r²SCAN", "program": "dft", "energy_above_hull_meV_per_atom": 0, "magnetic_order": "none"}, "notes_on_the_results": {"notes": ["The remaining notes are on the crystal's structure and ground state.", "Learned potentials relaxed some other structures of this formula and put them higher, and DFT didn't calculate them, so one may still be lower."]}, "run_times": {"this_property": ["r²SCAN relaxation in a fixed cell for the elastic constants, 9 runs (24 atoms, 50 k-points): from 55 s (3 steps) to 3.8 min (5 steps) on 4 vCPUs, summing to 14 min."]}}